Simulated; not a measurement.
{"formula": "WO3", "space_group": "P4/ncc", "property": "Seebeck coefficient against doping and temperature", "of": {"carriers": "electrons"}, "method": {"name": "Boltzmann equation at a constant relaxation time, on HSE06's bands with spin–orbit coupling, as our own script fitted them to its levels and r²SCAN's", "program": "The DFT code and BoltzTraP2 26.3.1"}, "notes": ["BoltzTraP2 interpolated the bands from 227 k-points that symmetry leaves distinct, and misses further points near the edges by about 1 meV.", "Each mass is that of one parabolic band with as many electrons and the same conductivity or Seebeck coefficient.", "While one sign of carrier conducts, the coefficient depends on how the relaxation time changes with energy, and not on its length. The second set of values has scattering in proportion to the density of states, which in doped crystals missed measurements by more, nearly always falling short, and sometimes had the wrong sign.", "The highest power factor is sought among the dopings of 10¹⁷ to 10²¹ per cm³ that give the coefficient the carriers' own sign, and leave the Fermi level within 0.5 eV of the gap.", "Doping only moves the Fermi level in the static crystal's bands, which is crude at 10²¹ per cm³. Phonon drag and polarons are left out, and whether the crystal can be so doped or so heated isn't calculated.", "The remaining notes are on the crystal's structure and ground state.", "The gap in r²SCAN is typically 20 to 30% too narrow, by our tests."], "caution": "Some of these results are doubtful; see the notes after them.", "values": {"net_doping_per_cm3": [1e+18, 1e+19, 1e+20, 1e+21], "seebeck_coefficient_microvolt_per_K": {"300 K": [-518, -320, -126, -16], "600 K": [-579, -380, -184, -33], "900 K": [-614, -416, -218, -49]}, "seebeck_coefficient_with_scattering_by_density_of_states_microvolt_per_K": {"300 K": [-497, -302, -120, -11], "600 K": [-568, -370, -176, -24], "900 K": [-604, -406, -209, -38]}, "seebeck_coefficient_by_axis_microvolt_per_K": {"a": {"300 K": [-518, -320, -126, -16], "600 K": [-579, -380, -184, -33], "900 K": [-614, -416, -218, -49]}, "c": {"300 K": [-408, -211, -38, -30], "600 K": [-485, -288, -104, -55], "900 K": [-539, -343, -158, -122]}}, "conductivity_over_relaxation_time_1e18_per_ohm_m_s": {"300 K": [0.087, 0.87, 8.6, 70], "600 K": [0.085, 0.85, 8.4, 70], "900 K": [0.082, 0.82, 8.1, 69]}, "conductivity_over_relaxation_time_by_axis_1e18_per_ohm_m_s": {"a": {"300 K": [0.13, 1.3, 13, 110], "600 K": [0.13, 1.3, 13, 100], "900 K": [0.12, 1.2, 12, 100]}, "c": {"300 K": [0.00012, 0.001, 0.0042, 0.015], "600 K": [5.1e-05, 0.00048, 0.0031, 0.015], "900 K": [3.3e-05, 0.00032, 0.0025, 0.016]}}, "fermi_level_above_the_conduction_band_bottom_eV": {"300 K": [-0.09, -0.03, 0.05, 0.42], "600 K": [-0.23, -0.11, 0.03, 0.42], "900 K": [-0.39, -0.21, -0.01, 0.41]}, "conductivity_mass_in_electron_masses": {"300 K": [0.33, 0.33, 0.33, 0.4], "600 K": [0.33, 0.33, 0.34, 0.4], "900 K": [0.34, 0.34, 0.35, 0.41]}, "seebeck_mass_in_electron_masses": {"300 K": [1.2, 1.2, 1.0, 0.53], "600 K": [0.97, 0.96, 0.89, 0.54], "900 K": [0.85, 0.85, 0.81, 0.55]}, "highest_power_factor_over_relaxation_time_1e10_W_per_m_K2_s": {"300 K": 15, "600 K": 28, "900 K": 41}, "doping_at_that_power_factor_per_cm3": {"300 K": 6e+19, "600 K": 1e+20, "900 K": 2e+20}, "seebeck_coefficient_at_that_power_factor_microvolt_per_K": {"300 K": -167, "600 K": -171, "900 K": -170}, "gap_of_these_bands_eV": 2.33}, "structure": {"origin_choice": 2, "cell": {"a": 5.221, "c": 7.947}, "sites": [["W", "4c", 0.25, 0.25, 0.2141], ["O", "4c", 0.25, 0.25, 0.4953], ["O", "8f", 0.0441, 0.9559, 0.25]], "relaxed_in": "r²SCAN", "starting_structure": "a calculated one from the Materials Project"}, "ground_state": {"method": "r²SCAN", "program": "dft", "energy_above_hull_meV_per_atom": 5, "magnetic_order": "none"}, "notes_on_the_results": {"notes": ["The bands are r²SCAN's, corrected by a fit to HSE06's own levels at 40 k-points. Near the edges the fit misses a point that is left out of it by about 3 meV, on average.", "The bands have a gap of 2.33 eV, against a gap of 1.49 eV in r²SCAN with spin–orbit coupling.", "Within 0.3 eV of their bottom, the conduction bands have minima at Γ (one valley) and at Z (one valley, 0.02 eV higher). Valleys with a barrier of under 15 meV between them count as one.", "The values without an axis are for grains of all orientations side by side. It can conduct under 5% as well along c as it does at best, so the coefficient there is of little use.", "The remaining notes are on the crystal's structure and ground state.", "The crystal lies 5 meV per atom above another structure of this formula, a measured one (COD 2106293) in space group P-1."], "on_the_method": {"known_error": "In our only tests with gaps over 1 eV in r²SCAN, on three oxides and TiCoSb, whose gaps reach 2.2 eV, it fell short of all 14 measured coefficients, typically by a third."}}, "run_times": {"this_property": ["r²SCAN+SOC single point with band energies, 5 runs (16 atoms, 36 k-points): from 8 s (bands at 30 k-points) to 21 s (bands at 82 k-points) on 16 vCPUs (AMD EPYC), summing to 79 s.", "Gaussian-process model of a hybrid's correction to the bands, 3 runs: 1 to 2 s each on 4 vCPUs (AMD EPYC), summing to 5 s.", "HSE06+SOC single point with band energies, 3 runs (16 atoms, 32 k-points, light settings): from 2.0 min (bands at 12 k-points) to 2.5 min (bands at 9 k-points) on 16 vCPUs (AMD EPYC), summing to 6.7 min.", "BoltzTraP2, band interpolation and Boltzmann transport (16 atoms, 15 bands, 227 irreducible k-points): 6 s on 4 vCPUs (AMD EPYC).", "BoltzTraP2, band interpolation and search for valleys (16 atoms, 15 bands, 227 irreducible k-points): 4 s on 4 vCPUs (AMD EPYC).", "Together these used 2.2 vCPU-hours."]}}